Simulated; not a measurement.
{"formula": "SrMgAu", "space_group": "P4/nmm", "property": "plasma frequency and Fermi velocity", "method": {"name": "r²SCAN", "program": "The DFT code and BoltzTraP2 26.3.1", "known_error": "In our tests on 28 metals, its plasma frequencies missed the measured ones by 13% in the median and were mostly too high, most of all in the magnets Fe and FeSn, at 1.7 and 2.6 times the measured."}, "notes": ["BoltzTraP2 interpolated the bands from 315 irreducible k-points. The sums over the Fermi surface are at 300 K, without spin–orbit coupling. The plasma frequency is Drude's, unscreened. All electrons are taken to have one mean free path λ, which isn't calculated. Correlations that make electrons heavier are left out."], "structure": {"origin_choice": 2, "cell": {"a": 4.519, "c": 7.871}, "sites": [["Sr", "2c", 0.25, 0.25, 0.348], ["Mg", "2a", 0.75, 0.25, 0], ["Au", "2c", 0.25, 0.25, 0.7867]], "relaxed_in": "r²SCAN", "starting_structure": "a calculated one from the Alexandria database"}, "values": {"plasma_frequency_eV": 4.8, "rms_fermi_velocity_1e5_m_per_s": 6.05, "resistivity_times_mean_free_path_1e-16_ohm_m2": 14.5, "lowest_plasma_frequency_eV": 3.47, "highest_plasma_frequency_eV": 5.35, "resistivity_times_mean_free_path_along_best_axis_1e-16_ohm_m2": 11.9, "resistivity_times_mean_free_path_along_worst_axis_1e-16_ohm_m2": 25.1}, "ground_state": {"method": "r²SCAN", "program": "dft", "energy_above_hull_meV_per_atom": 0, "magnetic_order": "none"}, "notes_on_the_results": {"notes": ["The plasma frequency is 5.35 eV in the ab plane and 3.47 along c, with a root mean square of 4.80. On their own k-mesh, these sums have 0.65 states per eV and atom at the Fermi level.", "The resistivity times λ is 11.9 × 10⁻¹⁶ Ω m² in the ab plane and 25.1 along c, with a harmonic mean of 14.5."]}, "run_times": {"this_property": ["r²SCAN single point with band energies, 2 runs (6 atoms, 294 k-points): 13 s (bands at 56 k-points) and 14 s (bands at 135 k-points) on 4 vCPUs (AMD EPYC).", "r²SCAN single point with band energies, 3 runs (6 atoms, 294 k-points): from 8 s (bands at 320 k-points) to 9 s (bands at 315 k-points) on 16 vCPUs (AMD EPYC), summing to 26 s.", "BoltzTraP2, band interpolation and Boltzmann transport, 3 runs (6 atoms, 5 bands): from 6 s (56 irreducible k-points) to 7 s (315 irreducible k-points) on 4 vCPUs (AMD EPYC), summing to 19 s.", "Together these used 10 vCPU-minutes."]}}